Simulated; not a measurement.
{"formula": "SrCa3Sn2", "space_group": "Pmc2_1", "property": "band gap", "method": {"name": "HSE06, without phonons or spin–orbit coupling, but for the values that name the coupling", "program": "dft"}, "notes": ["The change that spin–orbit coupling makes to the gap is from HSE06 made self-consistent with it."], "structure": {"cell": {"a": 5.112, "b": 9.569, "c": 8.234}, "sites": [["Sr", "2a", 0, 0.0662, 0], ["Ca", "2a", 0, 0.3252, 0.3697], ["Ca", "2b", 0.5, 0.1828, 0.6722], ["Ca", "2b", 0.5, 0.4293, 0.0441], ["Sn", "2a", 0, 0.3606, 0.7614], ["Sn", "2b", 0.5, 0.144, 0.2793]], "relaxed_in": "r²SCAN", "starting_structure": "a calculated one from the Alexandria database"}, "values": {"band_gap_eV": 0.59, "gap_type": "direct", "valence_top_at": "Γ", "conduction_bottom_at": "Γ", "least_direct_gap_eV": 0.59, "band_gap_with_spin_orbit_eV": 0.55, "least_direct_gap_with_spin_orbit_eV": 0.55}, "ground_state": {"method": "r²SCAN", "program": "dft", "energy_above_hull_meV_per_atom": 6, "band_gap_eV": 0.51, "band_gap_with_spin_orbit_eV": 0.48, "magnetic_order": "none"}, "notes_on_the_results": {"on_the_method": {"known_error": "In our tests on 27 semiconductors to which it gave under 1 eV, HSE06 missed the measured gap by 0.2 eV on average."}}, "run_times": {"this_property": ["HSE06 single point with band energies (12 atoms, 54 k-points, bands at 6 k-points): 35 s on 32 vCPUs (AMD EPYC).", "HSE06 single point (12 atoms, 8 k-points): 21 s on 16 vCPUs (AMD EPYC).", "HSE06+SOC single point (12 atoms, 8 k-points): 57 s on 16 vCPUs (AMD EPYC).", "Together these used 39 vCPU-minutes."]}}